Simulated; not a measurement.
{"formula": "Pb5Ti5O14", "space_group": "P1", "property": "point defect", "of": {"defect": "interstitial H"}, "method": {"name": "HSE06 supercell at one k-point, with the atoms held where r²SCAN left them after a search in PBEsol, and corrected for its size", "program": "VASP 6.6.1, with our DFT code for the band gap and the permittivities, and pydefect 0.10.1 for the correction"}, "notes": ["Charges from +1 to −1 were calculated, in a supercell of 72 atoms whose images lie 9.8 Å apart. There, at one mean-value k-point, away from Γ, VASP relaxed 13 defect structures with PBEsol, and then, with r²SCAN, the best at each charge that the defect held. A relaxation stops, often at its first step in the second functional, once it is predicted to gain under 4 meV more in the first or 8 meV in the second, and that gain is counted. One that runs out of steps may have up to 50 meV left. The size correction (after Kumagai and Oba) uses a static permittivity of 18 to 66 by axis.", "Only its likeliest places were calculated, so a lower one may have been missed. Only the nearest neighbours are listed, so longer bonds may be left out."], "caution": "Some of these results are doubtful; see the notes after them.", "structure": {"cell": {"a": 6.003, "b": 7.093, "c": 8.505, "alpha": 77.42, "beta": 72.6, "gamma": 82.58}, "sites": [["Pb", "1a", 0, 0, 0], ["Pb", "1a", 0.1799, 0.8269, 0.6375], ["Pb", "1a", 0.4112, 0.6271, 0.2199], ["Pb", "1a", 0.6113, 0.429, 0.8156], ["Pb", "1a", 0.8039, 0.2216, 0.4088], ["Ti", "1a", 0.0509, 0.5223, 0.0145], ["Ti", "1a", 0.226, 0.3504, 0.602], ["Ti", "1a", 0.4351, 0.1352, 0.2098], ["Ti", "1a", 0.6155, 0.9598, 0.7982], ["Ti", "1a", 0.8335, 0.7419, 0.4054], ["O", "1a", -0.0089, 0.2037, 0.6751], ["O", "1a", -0.0026, 0.6831, 0.1817], ["O", "1a", 0.0916, 0.5857, 0.4852], ["O", "1a", 0.1903, 0.4918, 0.7851], ["O", "1a", 0.2039, 0.9879, 0.285], ["O", "1a", 0.3009, 0.3761, 0.0868], ["O", "1a", 0.3989, 0.2881, 0.3832], ["O", "1a", 0.4219, 0.7766, 0.8882], ["O", "1a", 0.4803, 0.1863, 0.6861], ["O", "1a", 0.6016, 0.0802, 0.9836], ["O", "1a", 0.6103, 0.5847, 0.4809], ["O", "1a", 0.6917, 0.9776, 0.2868], ["O", "1a", 0.7962, 0.8851, 0.5879], ["O", "1a", 0.7973, 0.3976, 0.0805]], "relaxed_in": "r²SCAN", "starting_structure": "a calculated one from the Alexandria database"}, "values": {"host_band_gap_eV": 1.38, "stable_charges": [1, 0], "further_charges_may_be_stable": true, "transition_levels": [{"charges": "+1/0", "above_valence_band_eV": 1.11, "below_conduction_band_eV": 0.27}]}, "ground_state": {"method": "r²SCAN", "program": "our DFT code", "energy_above_hull_meV_per_atom": 104, "magnetic_order": "none"}, "notes_on_the_results": {"notes": ["VASP then ran HSE06 on two of the defect's structures and on the perfect cell, with the atoms held. Those are the states that were stable in r²SCAN or might become so, and the hybrid hasn't tested any other charge. The valence-band top is the perfect cell's highest level, moved by r²SCAN's step from its k-point to the true top, and the gap of 1.4 eV is HSE06's by our DFT code. These values leave out spin–orbit coupling, which widens the ground state's gap by 0.06 eV.", "As the Fermi level rises through the gap, the defect's charge goes from +1 to 0. (+1/0) lies 1.11 eV above the valence-band top and 0.27 eV below the conduction-band bottom. No negative state was found to be stable in the gap (but no starting structure put a second electron into the first one's distortion).", "Counting from the valence-band top, the study from r²SCAN's energies, in the same gap, has (+1/0) at 1.22 eV. That study's energy at a charge of 0 isn't plain r²SCAN's, whose self-interaction tends to spread a carrier. The trapped electron's energy is taken from its orbital, as calculated in the same structure without that carrier.", "At a charge of +1, it has 2 Ti at 2.15 Å, 2 Pb at 2.47 to 2.53 Å and 2 O at 2.62 Å. At a charge of 0, with one unpaired electron and 66% of the atoms' spin on one Ti, it has 2 Ti at 2.14 to 2.18 Å, 2 Pb at 2.47 to 2.52 Å and 1 O at 2.60 Å.", "At a charge of 0, HSE06 leaves a force of 0.8 eV/Å, net of any in the perfect cell, on an atom, so that state might gain up to some tenths of an eV by relaxing.", "The remaining notes are on the crystal's structure and ground state.", "At its size, the gap in r²SCAN is typically 20 to 40% too narrow, by our tests, and can be under half the real one."], "on_the_method": {"known_error": "This sort of defect wasn't checked systematically, but donors' levels deeper than 0.1 eV were 0.3 eV from measured ones on average, and anion vacancies' 0.5 eV."}}, "run_times": {"this_property": ["Our DFT code, r²SCAN single point (24 atoms, 32 k-points): 29 s on 4 vCPUs (AMD EPYC).", "Our DFT code, r²SCAN single point (24 atoms, 120 k-points): 26 s on 16 vCPUs (AMD EPYC).", "Our DFT code, HSE06 single point with band energies (24 atoms, 48 k-points, bands at 6 k-points): 5.8 min on 32 vCPUs (AMD EPYC).", "Our DFT code, r²SCAN single point with band energies (24 atoms, 60 k-points, bands at 4 k-points): 18 s on 16 vCPUs (AMD EPYC).", "Our DFT code, r²SCAN DFPT Γ-point phonons, permittivity and Born charges with their ground state (24 atoms, 75 k-points, further k-points of its own for the field's response): 4.3 min on 16 vCPUs (AMD EPYC).", "pydefect, finite-size charge corrections, 21 runs: 2 to 5 s each on 4 vCPUs, summing to 56 s.", "Its runs, timed or not, include those on the perfect crystal, and the semilocal search for the defect's structures."]}}